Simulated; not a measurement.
{"property": "capture of carriers at a defect's level", "host": "4H-SiC", "formula": "SiC", "space_group": "P6_3mc", "defect": "F on a site of C", "symbol": "F_C", "level": "(+3/+2)", "lies_on": "the quasi-cubic site of C", "series": ["Capture at the levels of F_C in 4H-SiC", "Capture at the (+3/+2) level of F_C in 4H-SiC, alone and with a neighbouring defect", "Capture at the (+3/+2) level of defects on a site of C in 4H-SiC", "Capture at the (+3/+2) level of F on a group-IV site, in several hosts"], "method": "Every value is calculated by DFT, and not measured, in our plane-wave PAW DFT code. Each is under its method's name: the screened hybrid HSE06; DD-r²SCAN, which is r²SCAN with a share of 1/ε∞ = 0.151 of unscreened exact exchange; the middle-range hybrid HISS; or plain r²SCAN, whose gap is too narrow. The cell has 160 sites, on r²SCAN's lattice, with a shifted 2×2×2 k-mesh and smooth cutoffs centred on 510 eV (HSE06 and HISS) and 570 eV (DD-r²SCAN and r²SCAN). Each charge's start came from a search of many sites, shapes and spins in r²SCAN and HSE06, on an earlier build. HSE06 relaxed those starts. To find two states that a downhill path joins, one charge's structure is then given the other charge and relaxed. Each method relaxed both states at those spins, and followed each along the line through the minima, with closed shells kept unpolarised. Lower electronic states were searched for at both minima's structures, and not at the other points. The points take a looser SCF tolerance than the default, which moved a test's energy by under 0.2 meV. Where the carrier leaves its orbital on the defect, the difference of the two curves is extended as a straight line. Levels have Kumagai and Oba's correction (Phys. Rev. B 89, 195205), and count from that method's own band edges. The ions beyond the cell are added, as a second vibration that a point charge displaces, to the relaxation energies, Huang–Rhys factors, light, barriers and cross-sections. Cross-sections follow Alkauskas, Yan and Van de Walle (Phys. Rev. B 90, 075202), on each method's anharmonic curves. All take HSE06's electron–phonon coupling with the bands within 26 meV of the edge, uncorrected for the cell's charge, and a point charge's Sommerfeld factor at HSE06's harmonic mean mass. That analysis is by our own code. There is no spin–orbit coupling, dispersion term, vibrational entropy or narrowing of the gap by vibrations.", "lab_check": {"result": "This kind missed most of the marks that were set before it was compared with measurements. Only its levels passed. The figures are HSE06's, mostly for Si, Ge and GaN, and no gate oxide or silicon nitride was checked.", "levels": "Passed in HSE06 and DD-r²SCAN, and missed in the other two. 55 of 57 were found, and missed by 0.13 eV on average (10% of the gap), and by up to 0.67. DD-r²SCAN's missed by 0.13, HISS's by 0.18 and r²SCAN's by 0.28. Differences within a host missed by 0.14 eV, which is 90% of their mean size, though those over 0.2 eV had the right sign in 93% of pairs. The only three in oxides (Ga₂O₃ and ZnO) were all about 0.4 eV too shallow (34 to 71% of their depth). HSE06's gaps of GaN and AlN are 8% too narrow, and the other hybrids' 5 to 16% too wide. Oxides' gaps may be further off.", "relaxation_energies": "Missed. 20 were too large by 0.17 eV on average (53% of the measured mean), as an offset and not a factor, and the other hybrids' were larger still. In GaN about 0.07 eV of that comes from how the measured ones are defined. Changes within a host were good to 28%, and those over 0.1 eV had the right sign in 96% of pairs. Ten phonon energies were 37% too low, largely as they leave out the ions beyond the cell.", "light": "Missed. All 16 energies were too low, by 0.45 eV on average (17%; DD-r²SCAN's missed by 12% and HISS's by 11%) and by up to 1.3 in ZnO, though changes over 0.2 eV within a host all had the right sign. Ten widths in GaN were within 11% on average, but their order was unreliable.", "cross_sections": "Missed badly. 30 of 44 got a value. The 16 that release under three times their relaxation energy were off by a median factor of 10, and by up to 10⁵. The other 14 were off by a median factor of about 6,000, and by up to 10¹⁰ or more, nearly all too low, as were all 7 at attractive centres.", "barriers": "Missed. The cross-sections' own had a value for only 11, which missed by 0.02 eV on average, or as much as their size. Of the 16 classical barriers on the curves, 8 were under 0.1 eV, and the rest were 0.12 to 2.3 eV. So a high barrier or a small cross-section here doesn't show that the real capture is slow."}, "known_error": "A random sample, of 69 levels of 25 defects, was repeated in HSE06 in a cell about twice as large, at one k-point. In gaps over 2 eV the levels moved by 0.3% of the gap on average, the relaxation energies by 1.5% of their mean and the barriers by 5% of theirs. In narrower gaps those were 1.3%, 7% and 27%, the last mostly in a few cases. Cross-sections typically moved under twofold, but at worst by over 10⁵ (in Ge). By the later, fuller set of those repeats, about one in nine distances between the minima, and one in seven Huang–Rhys factors, moved by 10% or more. Searching 26 crossings in all coordinates changed their barriers by about 20% of their mean, and lowered 5 by over 0.1 eV. In a small cell, VASP's HSE06 repeated 172 sums of the two relaxation energies to 0.3% of their mean in the wider gaps, and to 0.5% in the narrower. In one more it ended in another electronic state, and was 55% higher. A barrier that rests on an extended curve is rough. Searching 61 defects again, with three times the random moves, found a lower state at 7 of their 183 stable charges (4%).", "definitions": "Q is the mass-weighted distance along the straight line from the higher charge's minimum (x = 0) to the lower's (x = 1). A charge's relaxation energy is its energy at the other's structure above its own minimum. Its phonon energy is from the cell's curvature along Q about that minimum, and its Huang–Rhys factor counts the phonons in its relaxation. A barrier on the curves is the least classical energy at which the two states meet, with the carrier at its band's edge. Tunnelling or a crossing off the line can make a real activation energy far lower, and a repulsive centre's field adds to it. Marcus's is (released − λ)²/4λ, for the mean relaxation energy λ, where the two are within twofold. A capture is inverted if it releases more than the final charge's relaxation energy. Light's energies are vertical ones, between the level and that band's edge. They're given where they lie in the gap and both charges keep the carrier on the defect, and don't show that it glows. A width is at half height, for a Gaussian. It takes one vibration along the line for all those in the cell, and so is narrower than they would give wherever soft and stiff ones both take part. A cross-section is for direct capture by many phonons alone, into one final structure, and is the coefficient over √(3kT/m), with the density-of-states mass. It leaves out capture through excited or hydrogen-like states, other vibrations, Auger capture and light, so a real one can be far larger. The carrier is taken to be in its band, though many oxides trap holes by themselves. A host's atom between the sites, with an empty site beside it, has sometimes just swung aside by about 1 Å, with its bonds whole. A small v is a vacancy.", "notes_with_values_in_HSE06_unless_they_name_another_method": ["Some of these results are doubtful; see the notes after them."], "band_gap_eV": {"HSE06": 3.14, "DD-r²SCAN": 3.5, "HISS": 3.68, "r²SCAN": 2.61}, "level_above_valence_band_eV": {"HSE06": 1.2, "DD-r²SCAN": 1.3, "HISS": 1.6, "r²SCAN": 0.74}, "distance_between_the_minima_u½Å": {"HSE06": 2.52, "DD-r²SCAN": 2.76, "HISS": 2.76, "r²SCAN": 2.56}, "longest_move_of_an_atom_Å": {"HSE06": 0.47, "DD-r²SCAN": 0.51, "HISS": 0.52, "r²SCAN": 0.48}, "part_of_each_relaxation_energy_from_ions_beyond_the_cell_eV": 0.09, "states": [{"charge": 3, "net_spin_μB": 0, "structure_in_HSE06": "One F lies on a 4-fold site of C, with 3 Si at 1.84 to 2.29 Å.", "relaxation_energy_eV": {"HSE06": 0.67, "DD-r²SCAN": 0.82, "HISS": 0.86, "r²SCAN": 0.69}, "phonon_energy_meV": {"HSE06": 30, "DD-r²SCAN": 31, "HISS": 32, "r²SCAN": 31}, "Huang_Rhys_factor": {"HSE06": 20.0, "DD-r²SCAN": 24.0, "HISS": 25.0, "r²SCAN": 20.0}}, {"charge": 2, "net_spin_μB": 1, "structure_in_HSE06": "One F lies 0.51 Å from a 4-fold site of C, with 2 Si at 1.86 to 1.91 Å.", "relaxation_energy_eV": {"HSE06": 0.35, "DD-r²SCAN": 0.43, "HISS": 0.42, "r²SCAN": 0.37}, "phonon_energy_meV": {"HSE06": 28, "DD-r²SCAN": 33, "HISS": 32, "r²SCAN": 31}, "Huang_Rhys_factor": {"HSE06": 9.8, "DD-r²SCAN": 11.0, "HISS": 11.0, "r²SCAN": 9.7}}], "electron_capture": {"reaction": "F_C(+3) + e⁻ → F_C(+2)", "centre": "attractive", "energy_released_eV": {"HSE06": 1.94, "DD-r²SCAN": 2.2, "HISS": 2.09, "r²SCAN": 1.87}, "barrier_on_the_curves_eV": {"HSE06": "not found, as the level stops moving", "DD-r²SCAN": "not found, as the level stops moving", "HISS": "not found, as the level stops moving", "r²SCAN": "not found, as the level stops moving"}, "Marcus's_barrier_eV": {"HSE06": 1.01, "DD-r²SCAN": 0.98, "r²SCAN": 0.85}, "emitted_light_eV": {"HSE06": 1.59, "DD-r²SCAN": 1.77, "HISS": 1.67, "r²SCAN": 1.5}, "its_width_at_0_K_eV": {"HSE06": 0.27, "DD-r²SCAN": 0.28, "HISS": 0.27, "r²SCAN": 0.27}, "absorbed_light_that_frees_the_carrier_eV": {"HSE06": 2.61, "DD-r²SCAN": 3.03, "HISS": 2.94, "r²SCAN": 2.56}, "no_cross_section": "The curves give none."}, "hole_capture": {"reaction": "F_C(+2) + h⁺ → F_C(+3)", "centre": "repulsive", "energy_released_eV": {"HSE06": 1.2, "DD-r²SCAN": 1.3, "HISS": 1.6, "r²SCAN": 0.74}, "barrier_on_the_curves_eV": {"r²SCAN": 0.0}, "Marcus's_barrier_eV": {"HSE06": 0.23, "DD-r²SCAN": 0.18, "r²SCAN": 0.02}, "emitted_light_eV": {"HSE06": 0.53, "DD-r²SCAN": 0.48, "HISS": 0.74, "r²SCAN": 0.05}, "its_width_at_0_K_eV": {"HSE06": 0.39, "HISS": 0.42}, "absorbed_light_that_frees_the_carrier_eV": {"HSE06": 1.55, "DD-r²SCAN": 1.73, "HISS": 2.01, "r²SCAN": 1.11}, "doubts_on_the_cross_section": "A point charge overstates the repulsion of so heavy or weakly screened a carrier.", "direct_multiphonon_cross_section_at_300_K_cm²": {"HSE06": 1.3e-21, "DD-r²SCAN": 2.7e-21, "HISS": 1.8e-22, "r²SCAN": 3.1e-20}, "its_range_among_the_hybrids_in_decades": 1.2, "in_HSE06": {"coupling_eV_per_u½Å": 0.0081, "coupling_taken_at": "F_C(+3)", "Sommerfeld_factor_at_300_K": 2.2e-05, "coefficient_at_300_K_cm³_per_s": 1.2e-14, "cross_section_cm²": {"150 K": 3.4e-23, "450 K": 8.4e-21}, "its_activation_energy_near_300_K_eV": 0.12}}, "agreement_between_methods": {"the_level_lies": {"in the gap's lower half": "HSE06, DD-r²SCAN, HISS and r²SCAN"}, "the_electron's_capture_is": {"inverted": "HSE06, DD-r²SCAN, HISS and r²SCAN"}, "the_hole's_capture_is": {"inverted": "HSE06, DD-r²SCAN, HISS and r²SCAN"}, "range_of_λ_among_the_hybrids_as_percent_of_its_mean": 22}, "atoms_in_HSE06": {"orbital_that_takes_the_carrier": "By Löwdin's projections at x = 0.5 and one k-point, which can make like atoms differ, it has 24% on Si2 (mostly p), 23% on Si3 (mostly p), 7% on Si4 (mostly p) and 6% on Si1 (mostly p), and 9% on the half of the atoms that is furthest from the defect.", "bonds_and_near_distances_that_change_most_Å_from_+3_to_+2": ["Si4–F1 2.514 → 1.907", "Si2–Si3 3.63 → 3.49", "Si5–C4 1.941 → 1.903", "Si6–C3 1.944 → 1.906", "Si2–C1 1.807 → 1.843", "Si3–C2 1.808 → 1.843", "Si4–C5 1.807 → 1.834"], "columns": "atom | place at x = 0, in Å from the defect's middle | move to x = 1, in Å | moments at x = 0 and 1, in μB | Bader charges likewise", "nearest_atoms": ["F1 | 0.00 0.00 0.00 | -0.18 0.10 -0.42 | 0.00 0.08 | -0.93 -0.99", "Si1 | -1.51 0.87 0.57 | -0.04 0.02 -0.04 | 0.00 0.03 | 2.93 2.90", "Si2 | 0.17 -2.19 0.62 | 0.04 0.06 0.00 | 0.00 0.20 | 2.81 2.55", "Si3 | 1.98 0.95 0.62 | -0.02 -0.07 0.00 | 0.00 0.20 | 2.81 2.55", "Si4 | 0.17 -0.10 -2.51 | -0.04 0.02 0.21 | 0.00 0.03 | 2.82 2.91", "C1 | -1.37 -2.77 -0.13 | 0.02 0.01 0.01 | 0.00 0.01 | -2.85 -2.85", "C2 | 1.71 2.57 -0.13 | 0.00 -0.02 0.01 | 0.00 0.01 | -2.85 -2.85", "C3 | 3.24 -0.11 -0.13 | 0.05 -0.01 0.01 | 0.00 0.03 | -2.84 -2.87", "C4 | 1.72 -2.75 -0.13 | 0.03 -0.03 0.01 | 0.00 0.03 | -2.84 -2.87", "C5 | 1.73 -1.00 -2.65 | -0.03 0.02 0.03 | 0.00 0.01 | -2.86 -2.86", "Si5 | 1.72 -4.58 0.52 | 0.01 0.01 0.00 | 0.00 0.02 | 2.84 2.85", "Si6 | 4.83 0.80 0.52 | 0.01 -0.01 0.00 | 0.00 0.02 | 2.84 2.85"]}, "curves_in_HSE06": {"columns": "x | Q in u½Å | the cell's energy in eV above its own minimum, of F_C(+3) | of F_C(+2). Brackets mark a point that the curve leaves out, as one charge's electrons are changing their state there or before it, and a dash one that wasn't obtained.", "points": ["-1.69 | -4.27 | 2.618 | 3.222", "-1.28 | -3.23 | 1.418 | 2.006", "-0.87 | -2.20 | 0.622 | 1.157", "-0.47 | -1.18 | 0.167 | 0.605", "0.00 | 0.00 | 0.000 | 0.258", "0.25 | 0.63 | 0.041 | 0.157", "0.50 | 1.26 | 0.156 | 0.086", "0.75 | 1.89 | 0.335 | 0.029", "1.00 | 2.52 | 0.584 | 0.000", "1.60 | 4.05 | 1.969 | 0.637", "1.81 | 4.57 | 3.177 | 1.599", "1.94 | 4.91 | 4.390 | 2.665"]}, "host_crystal": {"primitive_cell_Å": ["3.0779 0.0000 0.0000", "-1.5390 2.6655 0.0000", "0.0000 0.0000 10.0772"], "supercell_matrix": [[0, 4, 0], [2, -1, -1], [-5, -2, 0]], "nearest_image_Å": 12.3, "means_over_directions_in_r²SCAN": {"optical_permittivity": 6.64, "static_permittivity": 10.0, "mean_longitudinal_optical_phonon_meV": 121}, "masses_of_one_band_and_valley_in_HSE06": {"electron": {"density_of_states": 0.35, "harmonic_mean": 0.34}, "hole": {"density_of_states": 1.6, "harmonic_mean": 0.68}}}, "notes_on_the_results": {"notes_with_values_in_HSE06_unless_they_name_another_method": ["This F_C(+3) lies 0.02 eV above the lowest that was found at that charge, which lies on the hexagonal site of C. The level between the two charges' lowest states, which needs a change of site, is at 1.22 eV from the valence band's edge.", "F_C(+2) is never the lowest charge (a negative U), by at least 0.10 eV: +3 and +1 are equal at 1.12 eV from the valence band's edge, though their lowest states and its own aren't all on one kind of site.", "In HSE06, DD-r²SCAN, HISS and r²SCAN the level stops moving along the line before it reaches the conduction band. An excited state, which an extended curve may follow, or other motions could still take it there, so this doesn't show that electrons are captured slowly."]}, "run_times": ["HSE06 relaxation and search for lower electronic states in our DFT code, 3 runs (160 atoms): 23 to 27 s each on one H100.", "HSE06 in our DFT code: both charges' relaxations, the points of both curves, and the searches for lower electronic states (160 atoms): 186 s on one H100.", "HSE06 relaxation of the perfect supercell, and band edges in the primitive cell, in our DFT code (160 atoms): 17 s on one H200.", "HSE06 electron–phonon couplings with the band edges in our DFT code (160 atoms): 149 s on one H100.", "DD-r²SCAN in our DFT code: both charges' relaxations, the points of both curves, and the searches for lower electronic states (160 atoms): 309 s on one H100.", "DD-r²SCAN relaxation of the perfect supercell, and band edges in the primitive cell, in our DFT code (160 atoms): 17 s on one H200.", "HISS in our DFT code: both charges' relaxations, the points of both curves, and the searches for lower electronic states (160 atoms): 244 s on one H100.", "HISS relaxation of the perfect supercell, and band edges in the primitive cell, in our DFT code (160 atoms): 24 s on one H200.", "r²SCAN in our DFT code: both charges' relaxations, the points of both curves, and the searches for lower electronic states (160 atoms): 1,170 s on 32 vCPUs (Intel Xeon).", "r²SCAN relaxation of the perfect supercell, and band edges in the primitive cell, in our DFT code (160 atoms): 28 s on 32 vCPUs (AMD EPYC)."]}